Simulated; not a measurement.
{"formula": "Na5GeAs3", "space_group": "P2_1/c", "property": "electric field gradients and quadrupole couplings", "method": {"name": "r²SCAN", "program": "dft", "known_error": "In our tests on 74 crystals, 83 quadrupole couplings of various elements lay typically 10% from the measured ones, and within 25% four times in five, though small ones can be far off."}, "notes": ["The gradients are for atoms at rest. Vzz is the tensor's principal value of largest size. A coupling is the size of eQVzz/h, for the isotope's tabulated quadrupole moment Q (Stone, IAEA, INDC(NDS)-0833, 2021). A site's number counts its element's sites in the structure's order."], "caution": "Some of these results are doubtful; see the notes after them.", "structure": {"cell": {"a": 8.282, "b": 7.527, "c": 15.771, "beta": 121.61}, "sites": [["Na", "4e", 0.0035, 0.1632, 0.0809], ["Na", "4e", 0.0797, 0.0044, 0.7578], ["Na", "4e", 0.2624, 0.5179, 0.0868], ["Na", "4e", 0.3154, 0.6463, 0.7421], ["Na", "4e", 0.4153, 0.0351, 0.0852], ["Ge", "4e", 0.341, 0.1438, 0.4122], ["As", "4e", 0.072, 0.235, 0.9182], ["As", "4e", 0.3427, 0.6903, 0.9329], ["As", "4e", 0.359, 0.2396, 0.2697]], "relaxed_in": "r²SCAN", "starting_structure": "a measured one from the Crystallography Open Database"}, "values": {"sites": {"Na1": {"Vzz_1e21_V_per_m2": -0.46, "asymmetry": 0.75, "isotope": "23Na", "quadrupole_coupling_size_MHz": 1.15, "highest_NQR_line_MHz": 0.629}, "Na2": {"Vzz_1e21_V_per_m2": 1.09, "asymmetry": 0.59, "isotope": "23Na", "quadrupole_coupling_size_MHz": 2.74, "highest_NQR_line_MHz": 1.45}, "Na3": {"Vzz_1e21_V_per_m2": 0.67, "asymmetry": 0.89, "isotope": "23Na", "quadrupole_coupling_size_MHz": 1.68, "highest_NQR_line_MHz": 0.943}, "Na4": {"Vzz_1e21_V_per_m2": 0.32, "asymmetry": 0.77, "isotope": "23Na", "quadrupole_coupling_size_MHz": 0.812, "highest_NQR_line_MHz": 0.444}, "Na5": {"Vzz_1e21_V_per_m2": -1.28, "asymmetry": 0.69, "isotope": "23Na", "quadrupole_coupling_size_MHz": 3.23, "highest_NQR_line_MHz": 1.74}, "Ge": {"Vzz_1e21_V_per_m2": -3.44, "asymmetry": 0.85, "isotope": "73Ge", "quadrupole_coupling_size_MHz": 16.3, "highest_NQR_line_MHz": 2.55}, "As1": {"Vzz_1e21_V_per_m2": 20.9, "asymmetry": 0.15, "Vzz_axis": "towards a neighbouring Ge", "isotope": "75As", "quadrupole_coupling_size_MHz": 157, "highest_NQR_line_MHz": 78.9}, "As2": {"Vzz_1e21_V_per_m2": -21.7, "asymmetry": 0.56, "Vzz_axis": "at 87° to its shortest bond (to Ge)", "isotope": "75As", "quadrupole_coupling_size_MHz": 163, "highest_NQR_line_MHz": 85.7}, "As3": {"Vzz_1e21_V_per_m2": 21.9, "asymmetry": 0.05, "Vzz_axis": "towards a neighbouring Ge", "isotope": "75As", "quadrupole_coupling_size_MHz": 165, "highest_NQR_line_MHz": 82.4}}}, "ground_state": {"method": "r²SCAN", "program": "dft", "energy_above_hull_meV_per_atom": 0, "magnetic_order": "none"}, "notes_on_the_results": {"notes": ["By Löwdin's projections, As1's p orbital along the axis of Vzz holds 1.14 electrons, and the two across it 1.64 each on average; As2's p orbital along the axis of Vzz holds 1.69 electrons, and the two across it 1.22 each on average; As3's p orbital along the axis of Vzz holds 1.13 electrons, and the two across it 1.64 each on average. These counts move charge from anions to cations, so they compare only between sites with like neighbours, and to about 0.03 electron. In our tests such counts followed large changes of a gradient, but not always those of about 10%.", "Where the asymmetry is near 1, Vzz's sign and axis say little.", "The remaining notes are on the crystal's structure and ground state.", "At its size, the gap in r²SCAN is typically 20 to 40% too narrow, by our tests, and can be under half the real one."]}, "run_times": {"this_property": ["r²SCAN single point with electric field gradients (36 atoms, 48 k-points): 24 s on 16 vCPUs (AMD EPYC).", "r²SCAN single point (36 atoms, 48 k-points): 29 s on 16 vCPUs (AMD EPYC).", "Together these used 14 vCPU-minutes."]}}